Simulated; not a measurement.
{"formula": "CaY5Zn6", "space_group": "Cmmm", "property": "optical response and colour of a metal", "method": {"name": "r²SCAN", "program": "dft", "known_error": "In our tests on 21 metals, its reflectance near 633 nm missed the measured one by 4 percentage points in the median, but by 19 to 28 in copper, TiN and AuAl₂, and in an earlier test by 38 in VN."}, "notes": ["The spectrum is that of independent particles, without local fields or spin–orbit coupling. The free electrons' damping isn't calculated, but taken as 0.1 eV. The transitions between bands are smeared by 0.1 eV, and their lifetimes, which would smooth peaks and dips, are left out.", "A reflectance is a flat surface's at normal incidence, and the colour is that of its mirror reflection in daylight. They and ε are means over polarisations. The film is free-standing and has that mean ε, and the sunlight is AM1.5G. The sphere is far smaller than the wavelength, and a value for a range is a mean over photon energy.", "The lowest plasmon is taken as the first energy at which ε₁ rises through zero with an ε₂ under 2, or under 5 if that zero is sharp. The strongest peak of energy loss can lie far higher. Over 8 eV ε₁ often grazes zero, so the plasmon can be many eV wide, and another zero could have counted. Its energy hasn't been tested against measurement."], "structure": {"cell": {"a": 5.069, "b": 15.183, "c": 7.121}, "sites": [["Ca", "2a", 0, 0, 0], ["Y", "2d", 0, 0, 0.5], ["Y", "4i", 0, 0.3356, 0], ["Y", "4j", 0, 0.3336, 0.5], ["Zn", "4l", 0, 0.5, 0.2613], ["Zn", "8n", 0, 0.1698, 0.2522]], "relaxed_in": "r²SCAN", "starting_structure": "a calculated one from the Alexandria database"}, "values": {"unscreened_plasma_energy_of_free_electrons_eV": 3.79, "least_unscreened_plasma_energy_over_polarisations_eV": 3.38, "polarisation_of_plasmon_and_onset": "along a", "lowest_plasmon_eV": 12.59, "interband_onset_eV": null, "reflectance_percent": {"450 nm": 48, "550 nm": 49, "633 nm": 49, "650 nm": 49}, "permittivity_at_633_nm": {"ε1": 2.0, "ε2": 17}, "interband_ε2": {"0.5 eV": 36, "0.75 eV": 19, "1 eV": 13, "1.25 eV": 13, "1.5 eV": 16, "2 eV": 17, "3 eV": 13, "5 eV": 4.6}, "colour_CIELAB": {"L*": 75, "a*": 1, "b*": 1, "C*": 1}, "sunlight_absorbed_by_an_opaque_piece_percent": 46, "daylight_through_a_10_nm_film_percent": 28, "width_of_hyperbolic_range_eV": 0.0, "absorption_of_a_small_sphere_in_water_um2_per_um3": {"400 to 700 nm": 17, "700 to 1350 nm": 8.3}, "mean_interband_ε2_from_800_to_2500_nm": 17}, "ground_state": {"method": "r²SCAN", "program": "dft", "energy_above_hull_meV_per_atom": 6, "magnetic_order": "none"}, "notes_on_the_results": {"notes": ["The free electrons' plasma energy is 3.79 eV (4.0 along a, 4.0 along b and 3.4 along c). The plasmon is given for light polarised along a, where the crystal conducts best. That polarisation's ε₁ first rises through zero at 1.16 eV, but with an ε₂ of 12 that is too damped to count as a plasmon. The lowest zero that is sharp, or has little loss, is the plasmon at 12.59 eV.", "Up to 8 eV, the mean ε₂ of the transitions between bands has local peaks of 17 at 1.9 eV and 5.7 at 6.5 eV. For light polarised along a, the ε₂ of the transitions between bands is already over 1 at 0.3 eV, the lowest energy that is looked at, so no onset is given. A clear window, in which it stays under 1 just above the plasmon, is looked for only where the plasmon lies under 5 eV.", "The absorption of a small sphere of it in water has no strong, clear peak between 0.5 and 5 eV, but rises to 113 μm² per μm³ by 5 eV. The sphere's plasmon needs ε₁ near −3.5 and a small ε₂.", "From 2.47 eV to 2.81 eV, ε₁ is negative for one polarisation and positive for another, and that is the widest of several such stretches. But to count as hyperbolic it has to be larger in size than ε₂ in both, and no such range is 0.05 eV wide. Within that stretch it comes nearest at 2.64 eV, where ε is −0.54 + 15i along a, −0.22 + 13i along b and 0.54 + 14i along c."]}, "run_times": {"this_property": ["r²SCAN single point with independent-particle optics (12 atoms, 216 k-points, 108-point k-mesh for the optics, 177 bands, k·p interpolation between the k-points): 2.3 min on 4 vCPUs (AMD EPYC)."]}}